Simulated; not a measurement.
{"formula": "TbIr2Si2", "space_group": "I4/mmm", "property": "optical response and colour of a metal", "method": {"name": "r²SCAN", "program": "our DFT code", "known_error": "In our tests on 21 metals, its reflectance near 633 nm missed the measured one by 4 percentage points in the median, but by 19 to 28 in copper, TiN and AuAl₂, and in an earlier test by 38 in VN."}, "notes": ["The spectrum is that of independent particles, without local fields or spin–orbit coupling. The free electrons' damping isn't calculated, but taken as 0.1 eV. The transitions between bands are smeared by 0.1 eV, and their lifetimes, which would smooth peaks and dips, are left out.", "A reflectance is a flat surface's at normal incidence, and the colour is that of its mirror reflection in daylight. They and ε are means over polarisations. The film is free-standing and has that mean ε, and the sunlight is AM1.5G. The sphere is far smaller than the wavelength, and a value for a range is a mean over photon energy.", "The lowest plasmon is taken as the first energy at which ε₁ rises through zero with an ε₂ under 2, or under 5 if that zero is sharp. The strongest peak of energy loss can lie far higher. Over 8 eV ε₁ often grazes zero, so the plasmon can be many eV wide, and another zero could have counted. Its energy hasn't been tested against measurement.", "The remaining notes are on the crystal's structure and ground state.", "The ground state's values with spin–orbit coupling are our DFT code's without it, plus the changes that VASP finds in r²SCAN, since our DFT code can't add it with our PAW files that hold 4f electrons in the core."], "caution": "The crystal's structure or ground state is in some doubt; see the notes after the results.", "structure": {"cell": {"a": 4.063, "c": 9.941}, "sites": [["Tb", "2a", 0, 0, 0], ["Ir", "4d", 0, 0.5, 0.25], ["Si", "4e", 0, 0, 0.3777]], "relaxed_in": "r²SCAN", "starting_structure": "a measured one from the Crystallography Open Database"}, "values": {"unscreened_plasma_energy_of_free_electrons_eV": 4.51, "least_unscreened_plasma_energy_over_polarisations_eV": 3.89, "polarisation_of_plasmon_and_onset": "along c", "lowest_plasmon_eV": 17.32, "interband_onset_eV": null, "reflectance_percent": {"450 nm": 44, "550 nm": 45, "633 nm": 51, "650 nm": 51}, "permittivity_at_633_nm": {"ε1": 3.3, "ε2": 15}, "interband_ε2": {"0.5 eV": 22, "0.75 eV": 24, "1 eV": 24, "1.25 eV": 26, "1.5 eV": 17, "2 eV": 15, "3 eV": 11, "5 eV": 9.1}, "colour_CIELAB": {"L*": 74, "a*": 4, "b*": 3, "C*": 5}, "sunlight_absorbed_by_an_opaque_piece_percent": 47, "daylight_through_a_10_nm_film_percent": 32, "width_of_hyperbolic_range_eV": 0.0, "absorption_of_a_small_sphere_in_water_um2_per_um3": {"400 to 700 nm": 18, "700 to 1350 nm": 5.3}, "mean_interband_ε2_from_800_to_2500_nm": 23}, "ground_state": {"method": "r²SCAN", "program": "our DFT code", "energy_above_hull_meV_per_atom": 0, "magnetic_order_without_4f_moments": "none"}, "notes_on_the_results": {"notes": ["Our DFT code found the electrons' ground state again for the spectrum, with its own PAW datasets, at the structure that an earlier build had relaxed. The spectrum's ε₁ includes, at each photon energy, the part from the empty bands above those that are summed, and from the atoms' cores where their datasets allow that.", "The free electrons' plasma energy is 4.51 eV (3.9 across c and 5.5 along c). The plasmon is given for light polarised along c, where the crystal conducts best. That polarisation's ε₁ first rises through zero at 2.70 eV, but with an ε₂ of 6.4 that is too damped to count as a plasmon. The lowest zero that is sharp, or has little loss, is the plasmon at 17.32 eV.", "Up to 8 eV, the mean ε₂ of the transitions between bands has a local peak of 27 at 1.2 eV. For light polarised along c, the ε₂ of the transitions between bands is already over 1 at 0.3 eV, the lowest energy that is looked at, so no onset is given. A clear window, in which it stays under 1 just above the plasmon, is looked for only where the plasmon lies under 5 eV.", "At 633 nm, by axis, ε is 8.0 + 18i across c and −6.2 + 9.2i along c. Depending on the polarisation, it reflects 47% across c and 59% along c, a contrast of 12 points.", "The absorption of a small sphere of it in water has no strong, clear peak between 0.5 and 5 eV, but rises to 37 μm² per μm³ by 5 eV. The sphere's plasmon needs ε₁ near −3.5 and a small ε₂.", "From 0.82 eV to 2.69 eV, ε₁ is negative for one polarisation and positive for another, and that is the widest of several such stretches. But to count as hyperbolic it has to be larger in size than ε₂ in both, and no such range is 0.05 eV wide. Within that stretch it comes nearest at 1.92 eV, where ε is 8.0 + 17i across c and −6.9 + 9.3i along c.", "The 4f electrons of Tb are held in the core, so their absorption is missing.", "The remaining notes are on the crystal's structure and ground state.", "Learned potentials relaxed some other structures of this formula and put them higher, and DFT didn't calculate them, so one may still be lower.", "Tb is calculated as trivalent, with its 4f electrons held in the core, so their moment and levels are left out. For the structure and ground state, its PAW file is pslibrary's, regenerated with an added f projector that was set by agreement with VASP."]}, "run_times": {"this_property": ["Our DFT code, r²SCAN single point with independent-particle optics (5 atoms, 864 k-points, 41 empty bands, k·p interpolation between the k-points): 66 s on 16 vCPUs (Intel Xeon)."]}}